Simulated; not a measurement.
{"material": "rutile TiO₂ with 4 V for Ti and 1 Ti vacancy in 16 formula units, in the lowest arrangement found, stress-free", "wanted": "its permittivity, soft modes and gap, as a capacitor's dielectric", "series": ["rutile TiO₂ with 4 M for Ti and 1 Ti vacancy in 16 formula units, in the lowest arrangement found, stress-free: M changes", "rutile TiO₂ with n times 4 V for Ti and 1 Ti vacancy, in the lowest arrangement found, stress-free: the share changes"], "method": "Plane-wave PAW DFT in VASP 6.6.1 (a patched build, r10), at 0 K and without spin, in a neutral periodic cell, Ti₁₁V₄O₃₂. It has a cutoff of 600 eV, mostly the GW potentials, a correction for Pulay stress, and 8 k-points, moved a quarter of a step off Γ. The learned potential PET-MAD relaxed all 234 distinct arrangements of the added and missing atoms. It then searched for distortions from 222 shaken starts, and PBEsol relaxed its lowest 6 minima and went on from the lowest. The arrangements had two searches, of which the second and longer favoured symmetric ones, and replaced the first only if PBEsol put it 3 meV per formula unit lower. Each functional relaxed the atoms and the lattice itself, and went on downhill wherever a vibration at Γ was unstable, alone or with a strain, whose stiffness was taken from the learned potential. So only distortions with this cell's period were tried. Force constants are by central differences: along all 138 directions in PBEsol, and along the soft and polar ones (19 in r²SCAN+rVV10 and 22 in the LDA) in the others, with PBEsol's between the rest. Optical permittivities and Born charges are by perturbation theory, which VASP doesn't have for meta-GGAs. So each permittivity that is labelled r²SCAN+rVV10 has that functional's structure and forces, but PBEsol's optical part and Born charges on that structure. For fields of 1 MV/cm, the atoms are relaxed at fixed strain under the field's forces on their zero-field Born charges, with the symmetry that the field leaves. Gaps are on a finer mesh through Γ. A hybrid's is for the r²SCAN+rVV10 structure, as PBEsol's gap there plus the hybrid's change from it on a coarse mesh. The dielectric-dependent hybrid is PBE0 with its share of exact exchange set to 1 over PBEsol's mean optical permittivity there.", "definitions": "Permittivities are relative and at fixed strain, for one domain with classical ions at 0 K, and have no part from moving walls, hopping defects or carriers. a, b and c are the conventional axes of the ideal rutile structure, as this cell deforms them. Where it shears them, values along a, b and c are along the three perpendicular directions that lie nearest to them. A mean is a third of the trace. A numerical range is for every force constant being 0.1 eV/Å² stiffer or softer, and a permittivity is given as over a value where a direction that carries a dipole is too flat to resolve. The permittivity between two fields is the change in electric displacement over the change in field, each applied to the relaxed cell. An axis's soft mode is the lowest transverse vibration that gives at least a tenth of the ions' permittivity along it, or else the one that gives most. Where several give about a tenth, a slight change in the forces can change which that is. A negative frequency is an imaginary one. A polar distortion is one that allows a polarisation which the ions on their ideal sites wouldn't, and may be only a dopant's off-centring. Shifts are from the nearest ideal sites, less the anions' mean shift. Their polarisation has no part from the electrons, and includes that of the atoms that move around a dopant or vacancy, which isn't ferroelectricity. Space groups hold within 0.012 Å, and coordinations are Hoppe's effective ones. A cell's framework is the bonds of the cations on Ti's sites, up to 1.3 times each one's mean length. The cell counts as its phase while it keeps most of the ideal framework's bonds, gains few others, and keeps roughly its shape, so it may be tilted, distorted, or rebuilt around a dopant.", "known_errors": ["Against measurements, where the first method is judged by marks that were set beforehand. In these checks alone, a cell with any polar distortion counts as having a 1/ε of 0, since none of the measured crystals is ferroelectric.", "1/ε of rutile, anatase, SnO₂ and GeO₂ at room temperature, in r²SCAN+rVV10, PBEsol and the LDA: 7 values are off by a mean 27%, 31% and 21%, or with signs −23%, −31% and −19% (mark 20%). That misses.", "1/ε of rutile, titanates and BaZrO₃ under 50 K, in r²SCAN+rVV10, PBEsol and the LDA: 6 values are off by a mean 32%, 49% and 31%, or with signs −27%, −49% and −2.7% (mark 20%). That misses.", "1/ε between undoped oxides or their axes, in r²SCAN+rVV10, PBEsol and the LDA: 20 changes are off by 23%, 24% and 26% of their mean size (mark 50%); the sign is right in 20, 20 and 20 of 20 (mark 80%). That passes. Scored again afterwards, with each polar cell's own permittivity: 20 changes are off by 24%, 26% and 26% of their mean size; the sign is right in 20, 19 and 20 of 20.", "1/ε with doping or alloying, in rutile, perovskites and MgO, where Al in rutile has only a sign, in r²SCAN+rVV10, PBEsol and the LDA: 7 changes are off by 132%, 122% and 136% of their mean size (mark 50%); the sign is right in 8, 5 and 7 of 10 (mark 80%). That misses. Scored again afterwards, with each polar cell's own permittivity: 7 changes are off by 62%, 72% and 63% of their mean size; the sign is right in 8, 6 and 7 of 10.", "SrTiO₃'s permittivity between ±1 MV/cm at room temperature, from a fit that is probably extrapolated, and which of two directions in rutile a field lowers more, in r²SCAN+rVV10, PBEsol and the LDA: 1 value is off by 39%, 54% and 17%, or with signs 39%, 54% and 17% (mark 30%); the sign is right in 1, 1 and 1 of 1 (mark 100%). That misses.", "Undoped oxides' soft modes at room temperature, in r²SCAN+rVV10, PBEsol and the LDA: 11 values are off by a mean 17%, 27% and 15%, or with signs −14%, −27% and −9% (mark 15%). That misses.", "Undoped oxides' lattice constants at room temperature, in r²SCAN+rVV10, PBEsol and the LDA: 12 values are off by a mean 0.2%, 0.3% and 1.2%, or with signs −0.2%, −0.3% and −1.2% (mark 0.5%). That passes.", "Undoped oxides' optical permittivity, which for the first method is PBEsol's on its structure, in r²SCAN+rVV10, PBEsol and the LDA: 7 values are off by a mean 15%, 16% and 15%, or with signs 15%, 16% and 15% (mark 10%). That misses.", "Undoped oxides' gaps, mostly optical ones, in HSE06, the dielectric-dependent hybrid, r²SCAN+rVV10, PBEsol and the LDA: 18 values are off by a mean 8%, 6%, 29%, 42% and 40%, or with signs −2.6%, 3.0%, −29%, −42% and −40% (mark 10%); 11 changes are off by 38%, 20%, 38%, 48% and 43% of their mean size (mark 50%); the sign is right in 10, 11, 10, 9 and 10 of 11 (mark 80%). That passes.", "Undoped rutile TiO₂ is much too soft here. Its permittivity in r²SCAN+rVV10 is about 270 along a and 440 along c, against a measured 90 and 167 at room temperature, and 115 and 251 at 4 K (Samara and Peercy). So it probably turns polar too readily with strain or dopants. In PBEsol even the stress-free crystal distorts, by its vibration at (½, ½, ¼), which the real one doesn't.", "A ferroelectric cell's permittivity is that of one frozen domain. So a dopant or strain that makes it more polar can lower it here, and yet raise it at room temperature, by bringing the Curie point nearer. No such permittivity has a check against measurements.", "A finer k-mesh moved a soft mode's force constant by up to 0.1 eV/Å² in rutile, anatase and SrTiO₃, which is about 3% of a permittivity of 100, and 30% of one of 1,000. Equivalent axes can differ by as much. Four cases were repeated whole on finer meshes, which moved their gaps by under 1%.", "In the first 63 repeats in Quantum ESPRESSO, with other potentials, PBEsol's 1/ε differed by a median 3%. Soft crystals differed more: KTaO₃'s permittivity was about 330 here and 2,500 there, and BaO's 109 and 75.", "A doped cell is one arrangement, and not an average over them. So the arrangement, and the cell's shape, can decide the sign of a change, and of a trend with the share.", "The learned potential slightly favours polar forms. Of the first 135 cells that were searched again from another seed, two ended lower, by 1 and 4 meV per formula unit. "], "doubts": ["Some of these results are doubtful; see the notes after them."], "static_permittivity_along_a_b_c": {"r²SCAN+rVV10": [189, 189, 147], "PBEsol": [292, 292, 208], "LDA": [351, 351, 177]}, "mean_static_permittivity": {"r²SCAN+rVV10": 175, "PBEsol": 264, "LDA": 293}, "principal_static_permittivities": {"r²SCAN+rVV10": [147, 179, 200], "PBEsol": [171, 204, 418], "LDA": [136, 181, 560]}, "optical_permittivity_along_a_b_c": {"PBEsol on the r²SCAN+rVV10 structure": [7.47, 7.47, 8.15], "PBEsol": [7.45, 7.45, 8.2], "LDA": [7.76, 7.76, 8.44]}, "along b (the most polarisable axis in PBEsol)": {"static_permittivity's_numerical_range": {"r²SCAN+rVV10": [175, 209], "PBEsol": [241, 401], "LDA": [282, 510]}, "permittivity_between_fields_of_±1_MV_per_cm": {"r²SCAN+rVV10": 203, "PBEsol": 242, "LDA": 194}, "polarisation_gained_in_each_field_uC_per_cm2": {"r²SCAN+rVV10": [12.56, 23.14], "PBEsol": [14.51, 28.2], "LDA": [14.6, 19.59]}, "energy_stored_in_each_field_J_per_cm3": {"r²SCAN+rVV10": [5.7, 5.69], "PBEsol": [6.15, 6.15], "LDA": [6.48, 6.5]}}, "soft_mode_along_a_b_c_per_cm": {"r²SCAN+rVV10": [59, 59, 92], "PBEsol": [40, 40, 88], "LDA": [38, 38, 63]}, "its_share_of_the_ions'_permittivity": {"r²SCAN+rVV10": [0.25, 0.25, 0.11], "PBEsol": [0.51, 0.51, 0.26], "LDA": [0.53, 0.53, 0.12]}, "the_cell's_lowest_and_highest_optical_vibration_per_cm": {"PBEsol": [40, 914]}, "gap_eV": {"r²SCAN+rVV10": 1.7, "PBEsol": 1.44, "LDA": 1.33, "HSE06": 2.81, "dielectric-dependent hybrid": 2.51}, "dielectric-dependent_hybrid's_share_of_exact_exchange": 0.13, "space_group": {"r²SCAN+rVV10": "C2, with a polar distortion", "PBEsol": "C2, with a polar distortion", "LDA": "C2, with a polar distortion"}, "a_b_c_A": {"r²SCAN+rVV10": [4.569, 4.569, 2.934], "PBEsol": [4.578, 4.578, 2.925], "LDA": [4.533, 4.533, 2.901]}, "angles_deg": {"r²SCAN+rVV10": [90.1, 89.9, 90.2], "PBEsol": [90.1, 89.9, 90.2], "LDA": [90.1, 89.9, 90.3]}, "volume_per_formula_unit_A3": {"r²SCAN+rVV10": 30.62, "PBEsol": 30.65, "LDA": 29.81}, "mean_polar_shift_of_Ti_along_a_b_c_A": {"r²SCAN+rVV10": [0.013, 0.013, 0.0], "PBEsol": [0.017, 0.017, 0.0], "LDA": [0.006, 0.006, 0.0]}, "polarisation_of_the_ions'_shifts_by_formal_charges_uC_per_cm2": {"r²SCAN+rVV10": 4.9, "PBEsol": 6.4, "LDA": 2.3}, "what_explains_them_in_r²SCAN+rVV10": {"by_element": {"V": {"mean_bond_A": 1.76, "shortest_bond_A": 1.639, "coordination": 3.7, "largest_shift_A": 0.26, "mean_PBEsol_born_charge_along_a_b_c_e": [5.97, 5.97, 5.78]}, "Ti": {"mean_bond_A": 1.946, "shortest_bond_A": 1.85, "coordination": 5.9, "largest_shift_A": 0.17, "mean_PBEsol_born_charge_along_a_b_c_e": [6.38, 6.38, 7.39]}, "O": {"largest_shift_A": 0.19, "mean_PBEsol_born_charge_along_a_b_c_e": [-2.94, -2.94, -3.26]}}, "framework's_bonds": {"ideal": 90, "lost": 0, "new": 0}, "valence_edge": {"over_the_mean_potential_at_the_oxygen_cores_eV": 122.88, "elements'_shares": {"O": 0.95}}, "conduction_edge": {"over_the_mean_potential_at_the_oxygen_cores_eV": 124.58, "elements'_shares": {"V": 0.56, "Ti": 0.32, "O": 0.12}}}, "changes": {"from": "rutile TiO₂, stress-free", "1000 over the mean static permittivity": {"r²SCAN+rVV10": 2.6, "PBEsol": 1.7, "LDA": -0.7, "methods_agree_on_the_sign": "no"}, "the permittivity between fields of ±1 MV/cm along the most polarisable axis": {"r²SCAN+rVV10": -101.0, "PBEsol": -173.0, "LDA": -78.0, "methods_agree_on_the_sign": "yes"}, "the gap, in eV": {"r²SCAN+rVV10": -0.51, "PBEsol": -0.43, "LDA": -0.51, "HSE06": -0.59, "dielectric-dependent hybrid": -0.49, "methods_agree_on_the_sign": "yes"}}, "r²SCAN+rVV10_structure": {"cell_A": [[4.564, 4.554, 5.867], [4.554, 4.564, -5.867], [-4.584, 4.584, -5.875]], "fractional_positions": {"V": "0.1413 0.3571 0.9915; 0.2698 0.2401 0.5371; 0.4901 0.0198 0.4629; 0.6071 0.8913 0.0085", "Ti": "0.9901 0.9928 0.9980; 0.1282 0.8782 0.5000; 0.9902 0.5134 0.4749; 0.3756 0.6306 0.4996; 0.6261 0.3761 0.5000; 0.8806 0.1256 0.5004; 0.2428 0.7401 0.0020; 0.5057 0.5080 0.9980; 0.8740 0.6240 0.0000; 0.7580 0.2557 0.0020; 0.7634 0.7402 0.5251", "O": "0.0988 0.1029 0.4967; 0.2277 0.2729 0.6869; 0.4644 0.0342 0.6944; 0.0309 0.4679 0.3060; 0.0972 0.5955 0.9996; 0.2842 0.2144 0.3056; 0.1311 0.1673 0.9951; 0.3313 0.3674 0.9952; 0.6174 0.0813 0.0048; 0.0288 0.9743 0.8037; 0.2747 0.7262 0.8008; 0.1529 0.6510 0.5003; 0.3529 0.8488 0.5033; 0.5248 0.4696 0.8037; 0.2243 0.7788 0.1963; 0.3961 0.3990 0.4972; 0.5968 0.5982 0.4993; 0.7722 0.2241 0.8002; 0.4741 0.5222 0.1998; 0.6490 0.1461 0.5028; 0.8482 0.3468 0.5007; 0.7196 0.2748 0.1963; 0.9762 0.0247 0.1992; 0.7179 0.7809 0.6940; 0.9733 0.5260 0.6965; 0.5229 0.9777 0.3131; 0.4173 0.8811 0.0049; 0.7760 0.7233 0.3035; 0.6514 0.6530 0.0007; 0.8455 0.8472 0.0004; 0.9030 0.4014 0.9993; 0.9010 0.9029 0.4997"}}, "notes_on_the_results": {"doubts": ["In PBEsol and the LDA a vibration that carries a dipole is so soft that the static permittivity along b (the most polarisable axis in PBEsol) is uncertain by more than 20%.", "The functionals differ more than twofold on the polarisation of its ions' shifts, so their static permittivities are for different states.", "In r²SCAN+rVV10, PBEsol and the LDA a field of 1 MV/cm seems to switch the cell to another polarisation or form, which may even lie slightly lower, so the permittivity between the fields includes that jump, and may not be reversible.", "In r²SCAN+rVV10, PBEsol and the LDA the cell is polar, so its permittivity may be a frozen ferroelectric's, and far from that at room temperature."]}, "run_times": ["a search with the learned potential PET-MAD, 3 runs (47 atoms): 367 to 512 s each on 16 vCPUs (AMD EPYC, Intel Xeon).", "a search with the learned potential PET-MAD, 3 runs (47 atoms): 463 to 653 s each on 32 vCPUs (AMD EPYC).", "PBEsol relaxation in VASP, 19 runs (47 atoms): 183 to 1,236 s each on 32 vCPUs (AMD EPYC, Intel Xeon).", "PBEsol forces on displaced atoms in VASP, 18 runs (47 atoms): 1,359 to 2,768 s each on 32 vCPUs (AMD EPYC, Intel Xeon).", "r²SCAN+rVV10 relaxation in VASP, 5 runs (47 atoms): 557 to 1,570 s each on 32 vCPUs (AMD EPYC, Intel Xeon).", "PBEsol permittivity and Born charges by perturbation theory in VASP, 3 runs (47 atoms): 2,856 to 3,872 s each on 32 vCPUs (AMD EPYC, Intel Xeon).", "r²SCAN+rVV10 forces on displaced atoms in VASP, 13 runs (47 atoms): 866 to 1,951 s each on 32 vCPUs (AMD EPYC, Intel Xeon).", "r²SCAN+rVV10 relaxation under constant forces in VASP, 6 runs (47 atoms): 2,457 to 3,188 s each on 32 vCPUs (AMD EPYC).", "r²SCAN+rVV10 levels on a fine mesh in VASP (47 atoms): 1,217 s on 32 vCPUs (AMD EPYC).", "PBEsol relaxation under constant forces in VASP, 3 runs (47 atoms): 1,216 to 1,359 s each on 32 vCPUs (AMD EPYC, Intel Xeon).", "PBEsol levels on a fine mesh in VASP, 4 runs (47 atoms): 940 to 1,280 s each on 32 vCPUs (AMD EPYC).", "LDA relaxation in VASP, 3 runs (47 atoms): 235 to 1,200 s each on 32 vCPUs (AMD EPYC).", "LDA forces on displaced atoms in VASP, 6 runs (47 atoms): 249 to 2,971 s each on 32 vCPUs (AMD EPYC, Intel Xeon).", "LDA permittivity and Born charges by perturbation theory in VASP (47 atoms): 2,833 s on 32 vCPUs (AMD EPYC).", "LDA relaxation under constant forces in VASP, 2 runs (47 atoms): 754 to 990 s each on 32 vCPUs (Intel Xeon).", "LDA levels on a fine mesh in VASP (47 atoms): 858 s on 32 vCPUs (AMD EPYC).", "HSE06 single point in VASP, 3 runs (47 atoms): 1,263 to 1,445 s each on 32 vCPUs (AMD EPYC, Intel Xeon).", "dielectric-dependent hybrid single point in VASP (47 atoms): 1,725 s on 32 vCPUs (AMD EPYC)."]}